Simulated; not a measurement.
{"formula": "Hg3CrSe2F6", "space_group": "P-3m1", "property": "band gap", "method": {"name": "HSE06, without phonons or spin–orbit coupling, but for the values that name the coupling", "program": "dft", "known_error": "In our tests on 44 magnetic insulators of 3d metals, HSE06 missed the measured gap, mostly an edge of absorption, by 0.7 eV on average, and was usually too wide."}, "notes": ["The least direct gap is taken within one spin.", "Excitations within a partly filled d shell can absorb light far below this gap.", "That is with the moments along c, and is only an estimate, since a magnet's band edges may be other states in the two methods.", "The remaining notes are on the crystal's structure and ground state.", "r²SCAN+U+rVV10 can choose the wrong magnetic order, or give one to a crystal that really has none."], "caution": "The crystal's structure or ground state is in some doubt; see the notes after the results.", "values": {"band_gap_eV": 2.97, "gap_type": "indirect", "valence_top_at": "Γ", "conduction_bottom_at": "K", "least_direct_gap_eV": 3.01, "least_direct_gap_at": "Γ", "band_gap_with_spin_orbit_eV": 2.95, "sizes_of_the_largest_moments_within_atomic_spheres_μB": {"Cr": 1.64}}, "structure": {"cell": {"a": 7.54, "c": 4.481}, "sites": [["Hg", "3e", 0.5, 0, 0], ["Cr", "1b", 0, 0, 0.5], ["Se", "2d", "1/3", "2/3", 0.2661], ["F", "6i", 0.1155, 0.8845, 0.2701]], "relaxed_in": "r²SCAN+U+rVV10 (U = 1 eV on Cr)", "starting_structure": "a calculated one, made by putting other elements into a structure from the Materials Project or the Crystallography Open Database and relaxing it with the learned potential PET-OMat"}, "ground_state": {"method": "r²SCAN+U+rVV10", "program": "dft", "energy_above_hull_meV_per_atom": 83, "band_gap_eV": 1.01, "band_gap_with_spin_orbit_eV": 0.98, "magnetic_order": "ferromagnetic", "kind_of_order_is_decided_in_this_method": false}, "notes_on_the_results": {"notes": ["Both edges belong to the majority spin.", "The gap with spin–orbit coupling is HSE06's, less the 0.02 eV that the coupling takes from the gap in r²SCAN+U+rVV10 on this structure.", "The remaining notes are on the crystal's structure and ground state.", "The magnetic order is undecided, since the lowest states are too close to rank with confidence.", "The gap depends on the order: in r²SCAN+U+rVV10 and on the same k-points, another state, with opposed spins and no net moment, has a gap that is 0.21 eV wider."]}, "run_times": {"this_property": ["HSE06 single point with band energies (12 atoms, 36 k-points, bands at 2 k-points, spin-polarised): 48 s on 16 vCPUs (AMD EPYC)."]}}